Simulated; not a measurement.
{"formula": "Zn3TeO6", "space_group": "P2_1/c", "property": "relaxed structure and formation energy", "method": {"name": "r²SCAN", "program": "dft", "known_error": "On oxides and halides in our tests, it missed measured formation enthalpies by 0.07 eV per atom and volumes by 1% on average. Its competing phases and elements may have used any of our builds. Put on one zero, their energies agreed within 0.13 meV per atom in nine of ten, but about one magnetic run in fifty ended in another state."}, "notes": ["A learned potential took the relaxation's first steps, and DFT finished it. No distortion of lower symmetry was looked for, except any that an order of spins or orbitals brings, so the crystal may be unstable against one.", "The values with spin–orbit coupling rest on a further run, with no atom moved. All the others leave it out.", "The hull is built from a list of measured and predicted phases of these elements, in the same method. Most of those were relaxed by a learned potential and then loosely by DFT, which in a few left the potential's cell as it was.", "A label such as Zn1 counts that element's sites, in the structure's order.", "The formation energy is relative to hcp Zn, trigonal Te and O₂ molecules.", "The gap of an oxide of Zn, Cd, In or tetravalent Sn in r²SCAN is often half the real one."], "values": {"formation_energy_eV_per_atom": -1.419, "energy_above_hull_meV_per_atom": 54, "cohesive_energy_eV_per_atom": 3.79, "band_gap_eV": 2.02, "gap_is_direct": true, "least_direct_gap_eV": 2.02, "density_g_per_cm3": 6.61, "volume_Å3_per_atom": 10.54, "magnetic_order": "none", "formation_energy_with_spin_orbit_eV_per_atom": -1.411, "band_gap_with_spin_orbit_eV": 2.03, "least_direct_gap_with_spin_orbit_eV": 2.03, "dimensions_of_bonding": 3, "is_polar": false, "nearest_neighbours_Å": {"Te–O": 1.92, "Zn–O": 1.96}, "neighbours": {"Zn1": "6 O (2 at 1.96, 2 at 2.15 and 2 at 2.32 Å) [ZnO₆ octahedron, uneven bonds, angles 79 to 101°]", "Zn2": "6 O (4 at 2.00 to 2.05 and 2 at 2.53 to 2.55 Å) [1 more O at 2.84 Å]", "Te": "6 O (4 at 1.92 and 2 at 1.95 Å) [TeO₆ octahedron, angles 86 to 94°]", "O1": "1 Te at 1.95 Å and 3 Zn (2 at 2.05 and 1 at 2.32 Å)", "O2": "1 Te at 1.92 Å and 3 Zn (1 at 1.96, 1 at 2.03 and 1 at 2.55 Å)", "O3": "1 Te at 1.92 Å and 3 Zn (1 at 2.00, 1 at 2.15 and 1 at 2.53 Å)"}, "shortest_distances_of_other_pairs_Å": {"Zn–Zn": 3.06}, "lowest_mixture_of_other_formulas": [{"formula": "Zn2TeO5", "space_group": "C2/c", "share_of_atoms": 0.8, "formation_energy_eV_per_atom": -1.371, "structure_is_from": "Alexandria"}, {"formula": "ZnO", "space_group": "P6_3mc", "share_of_atoms": 0.2, "formation_energy_eV_per_atom": -1.636, "structure_is_from": "the Materials Project"}], "energy_above_that_mixture_meV_per_atom": 5}, "measured": ["Measured on Zn3TeO6 (C2/c): volume 11.32 Å³/atom (293 K, diffraction)."], "structure": {"cell": {"a": 5.181, "b": 5.173, "c": 9.378, "beta": 122.98}, "sites": [["Zn", "2a", 0, 0, 0], ["Zn", "4e", 0.2324, 0.0283, 0.7347], ["Te", "2d", 0.5, 0, 0.5], ["O", "4e", 0.1513, 0.1006, 0.2757], ["O", "4e", 0.2309, 0.6756, 0.0498], ["O", "4e", 0.4277, 0.1953, 0.0904]], "relaxed_in": "r²SCAN", "before_relaxation": {"source": "a guess, made by putting other elements into another crystal's structure, and relaxing or resizing it with learned potentials", "space_group": "P2_1/c", "cell": {"a": 5.217, "b": 5.157, "c": 9.394, "beta": 123.31}, "sites": [["Zn", "2a", 0, 0, 0], ["Zn", "4e", 0.2309, 0.0286, 0.7345], ["Te", "2d", 0.5, 0, 0.5], ["O", "4e", 0.1492, 0.1002, 0.2732], ["O", "4e", 0.2302, 0.6745, 0.0504], ["O", "4e", 0.4266, 0.1918, 0.0891]]}}, "notes_on_the_results": {"notes": ["Through its 6 O, Zn1 shares faces with 2 Zn, and corners with 6 Zn (Zn–O–Zn 98 to 112°) and 6 Te. Through its 6 O, Zn2 shares a face with 1 Zn, edges with 1 Zn and 2 Te, and corners with 7 Zn (Zn–O–Zn 98 to 126°) and 2 Te. Through its 6 O, Te shares edges with 4 Zn, and corners with 10 Zn.", "The crystal lies 54 meV per atom above another structure of this formula, one built by analogy with a form of Zn₂CoTeO₆, in space group C2/c. That structure has a formation energy of −1.472 eV per atom and 11.5 Å³ per atom, and is listed with 20 atoms in its primitive cell. On its own mesh of k-points, that structure's gap is 2.0 eV in r²SCAN.", "Another structure of this formula, a measured one (COD 2211529) in space group C2/c, lies 48 meV per atom below the crystal.", "The relaxed crystal is itself among the listed phases, one built by analogy with a form of Cd₃TeO₆.", "No moments survive from a start with parallel spins.", "The band gap is direct, at Γ."]}, "run_times": {"relaxation_and_ground_state": ["The learned potential PET-MAD, first guess at the structure, which DFT may not use (20 atoms): 9 s on 4 vCPUs (Intel Xeon).", "r²SCAN single point, 2 runs (20 atoms, 36 k-points): 8 s (spin-polarised) and 8 s on 4 vCPUs.", "r²SCAN single point (20 atoms, 200 k-points): 14 s on 16 vCPUs (Intel Xeon).", "r²SCAN relaxation (20 atoms, 36 k-points, 6 steps): 6 s on 16 vCPUs (Intel Xeon).", "r²SCAN single point with band energies (20 atoms, 48 k-points, bands at 96 k-points): 8 s on 16 vCPUs (Intel Xeon).", "r²SCAN single point with band energies (20 atoms, 48 k-points, bands at 5 k-points): 16 s on 4 vCPUs (Intel Xeon).", "r²SCAN+SOC single point with band energies (20 atoms, 36 k-points, bands at 11 k-points): 19 s on 16 vCPUs (Intel Xeon).", "Together these used 15 vCPU-minutes."]}}